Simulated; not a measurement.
{"formula": "RbYZnCl6", "space_group": "P-31c", "property": "Bader charges", "method": {"name": "r²SCAN+rVV10, with Bader's analysis of the density", "program": "our DFT code", "known_error": "In our tests on over 100 crystals, our DFT code's and VASP's mean charges of an element differed by 0.01 e in the median, and by about 0.3 e at most, in perchlorates, where our DFT code's match a calculation with all the electrons."}, "notes": ["A Bader charge is not an oxidation state: in a salt it's usually smaller, and in an alloy it also counts how the atoms share the space.", "Our own script averages the atoms' charges, and gives any maximum of the density on a bond between two like atoms of a non-metal or metalloid to those atoms.", "The remaining notes are on the crystal's structure and ground state.", "The gap of a halide in r²SCAN+rVV10 is typically 25 to 35% too narrow, by our tests."], "values": {"mean_charges_e": {"Rb": 0.89, "Y": 2.19, "Zn": 1.24, "Cl": -0.72}, "mean_basin_volumes_Å3": {"Rb": 28.8, "Y": 13.9, "Zn": 10.4, "Cl": 33.3}}, "structure": {"cell": {"a": 6.628, "c": 14.233}, "sites": [["Rb", "2b", 0, 0, 0], ["Y", "2c", "1/3", "2/3", 0.25], ["Zn", "2d", "2/3", "1/3", 0.25], ["Cl", "12i", 0.0194, 0.3801, 0.6477]], "relaxed_in": "r²SCAN+rVV10", "starting_structure": "a calculated one from the Alexandria database"}, "ground_state": {"method": "r²SCAN+rVV10", "program": "our DFT code", "energy_above_hull_meV_per_atom": 45, "magnetic_order": "none"}, "notes_on_the_results": {"notes": ["The basins leave out 7% of the cell, where the density is under 0.001 electrons per bohr³."]}, "run_times": {"this_property": ["Our DFT code, r²SCAN+rVV10 single point with Bader charges (18 atoms, 75 k-points): 50 s on 4 vCPUs (Intel Xeon)."]}}